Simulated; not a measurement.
{"formula": "Cu3SbSe4", "space_group": "I-42m", "property": "the elastic constants, and the bulk, shear and Young's moduli", "method": {"name": "small strains, starting from the crystal as relaxed in r²SCAN+D4", "program": "our DFT code", "run_in": "r²SCAN+D4", "as_run": ["Our DFT code strained the relaxed crystal, in r²SCAN+D4."], "in_general": "The cell is strained slightly along each independent direction, its atoms are relaxed, and the elastic constants are read from the stresses, in the ground state's own method and magnetic order. The moduli are Hill's means for a dense polycrystal at 0 K. They say how a perfect crystal gives at first, and nothing of when it yields or breaks. Our DFT code, VASP or ABINIT gives the forces and stresses, and our own scripts fit the constants to them. Outside our DFT code they also relax the atoms, and they correct VASP's stress for its cutoff."}, "notes": ["Our DFT code strained the relaxed crystal, in r²SCAN+D4."], "values": {"bulk_modulus_in_GPa": 68, "shear_modulus_in_GPa": 24, "Young's_modulus_in_GPa": 64}, "structure": {"cell": {"a": 5.64, "c": 11.236}, "sites": [["Cu", "2a", 0, 0, 0], ["Cu", "4d", 0, 0.5, 0.25], ["Sb", "2b", 0, 0, 0.5], ["Se", "8i", 0.2342, 0.2342, 0.1337]], "relaxed_in": "r²SCAN+D4", "starting_structure": "a measured one from the Crystallography Open Database"}, "notes_on_the_results": {"notes": ["Elastic constants in GPa (atoms relaxed under strains of about 2%, x along a and y in the plane of a and b): C₁₁ = 88.1, C₁₂ = 58.2, C₁₃ = 57.9, C₃₃ = 86.9, C₄₄ = 33.1, C₆₆ = 31.5.", "A polycrystal, by Hill's mean: bulk modulus 67.9 GPa, shear modulus 23.8 GPa, Young's modulus 63.8 GPa, Poisson's ratio 0.34.", "A scan of these strained cells with the program dftd4 found no sharp step in D4."]}, "run_times": {"this_calculation": ["Our DFT code, r²SCAN+D4 relaxation in a fixed cell for the elastic constants, 5 runs (8 atoms, 12×12×12 k-mesh): from 30 s (2 steps) to 10 min (6 steps) on 16 vCPUs, summing to 23 min.", "dftd4, D4 dispersion coefficients under strain (8 atoms): 1 s on 4 vCPUs (AMD EPYC).", "Together these used 6.0 vCPU-hours."]}}